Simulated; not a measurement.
{"formula": "TbMgCo4", "space_group": "F-43m", "property": "phonon-limited electrical resistivity", "method": {"name": "Harmonic phonons and their coupling to each spin's electrons by linear response in PBEsol, without spin–orbit coupling, and then the Boltzmann equation with the spins held in the ground state's order, whose result our own script scales to the converged plasma energies", "program": "our DFT code", "known_error": "It leaves out magnons and disorder of the spins, and in our tests it gave 0.24 to 0.79 times the measured resistivities of seven magnets that are ordered at 300 K, and Fe's current a polarisation of 21%, against 77% measured in a film (arXiv:2412.20531), but no crystal in those tests has 4f moments."}, "notes": ["The mesh of phonons stands for a supercell 12 Å wide.", "The current is shared between the spins by Ziman's formula, as if only phonons scattered, and no collision flipped a spin.", "Magnons and disorder of the spins are left out. They add to the resistivity and mix the two spins' currents, the more so the nearer the ordering temperature is, which isn't calculated here. The 4f electrons of Tb are held in the core, so their moments neither scatter the carriers here nor count in telling which spin is the majority.", "A magnet's phonons are interpolated plainly, with no correction from the mesh for the Fermi surface, which can put λ a fifth or more off.", "These numbers are for spins that are held in order, which can itself make directions differ. If the real crystal orders only below 300 K, or not at all, then at 300 K its current isn't polarised, and any disordered moments may scatter more than the phonons do.", "It's in PBEsol since we don't run r²SCAN's linear response on magnets.", "The remaining notes are on the crystal's structure and ground state.", "Tb is calculated as trivalent, with its 4f electrons held in the core, so their moment and levels are left out. Its PAW file is pslibrary's, regenerated with an added f projector that was set by agreement with VASP.", "r²SCAN puts the magnetic metals Cr, Fe and Co too low in energy beside many of their compounds, so one that has been made can seem unstable, most of all where that element is among its competing phases.", "r²SCAN can give a metal moments that are too large, or that the real one lacks, and can choose the wrong order."], "caution": "Some of these results are doubtful; see the notes after them.", "structure": {"cell": {"a": 7.016}, "sites": [["Tb", "4a", 0, 0, 0], ["Mg", "4c", 0.25, 0.25, 0.25], ["Co", "16e", 0.6252, 0.6252, 0.6252]], "relaxed_in": "r²SCAN", "starting_structure": "a calculated one from the Materials Project"}, "values": {"resistivity_300K_microohm_cm": 20, "current_weighted_mean_free_path_300K_nm": 18, "currents_spin_polarisation_towards_the_majority_percent": 82, "carriers_by_spin": {"majority": {"plasma_energy_eV": 2.4, "states_at_fermi_level_per_eV_per_atom": 0.12, "electron_phonon_coupling_lambda": 0.1, "transport_electron_phonon_coupling": 0.11}, "minority": {"plasma_energy_eV": 2.5, "states_at_fermi_level_per_eV_per_atom": 1.48, "electron_phonon_coupling_lambda": 1.17, "transport_electron_phonon_coupling": 1.21}}}, "measured": ["The measured Curie temperature is 472 K, from the magnetisation's steepest fall, on a polycrystal (Paul-Boncour et al., ACS Omega, 2023). The calculation holds the 4f electrons of Tb in the core, and so leaves out their moments."], "ground_state": {"method": "r²SCAN", "program": "our DFT code", "energy_above_hull_meV_per_atom": 24, "magnetic_order_without_4f_moments": "ferromagnetic"}, "notes_on_the_results": {"notes": ["The values aren't for the structure given, but for the one to which it relaxes again in PBEsol, where its volume is 4.1% smaller. The moments within its atoms' spheres are 25% below the ground state's, and its net moment is 4.63 μB per formula unit, against the ground state's 5.57.", "Any mean free path isn't scaled to the converged plasma energies, and its convergence wasn't checked. With an eighth of the points on the mesh for the Fermi surface, the resistivity differs by 6%. For any spin that carries much of the current, the full mesh's density of states is within 3% of the converged one. The phonons' own mesh wasn't refined. At q = (0.5, 0.5, 0.5) in the reciprocal axes of the cell that is given, where a distortion would double the primitive cell, the phonons are merely interpolated, so an instability there could be missed."]}, "run_times": {"this_property": ["Our DFT code, PBEsol single point, 2 runs (6 atoms, spin-polarised): 9 s (5×5×5 k-mesh) and 14 s (10×10×10 k-mesh) on 4 vCPUs.", "Our DFT code, PBEsol relaxation (6 atoms, 432 k-points, spin-polarised, 5 steps): 53 s on 4 vCPUs (Intel Xeon).", "Our DFT code, PBEsol DFPT electron–phonon coupling with its ground state and Boltzmann resistivity (6 atoms, 432 k-points, 16-point q-mesh, 8,192-point fine k- and q-mesh, spin-polarised): 18 min on 16 vCPUs (AMD EPYC).", "Together these used 4.9 vCPU-hours."]}}